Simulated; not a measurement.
{"formula": "Zn3ScGaO6", "space_group": "R3m", "property": "spin–orbit splittings at the band edges", "method": {"name": "r²SCAN with spin–orbit coupling", "program": "dft", "known_error": "In our tests on 11 semiconductors with no atom heavier than tellurium, r²SCAN's split-off energies were typically 5% under the measured ones (in Carrier and Wei, arXiv:cond-mat/0403409), while its gaps are usually too narrow, and its spin splittings have had only one test against measurement (Sakano et al., arXiv:1205.3005)."}, "notes": ["The bands, and so the gap, were made self-consistent with spin–orbit coupling, with no atom moved.", "Coordinates of k are in the reciprocal axes of the conventional cell.", "The remaining notes are on the crystal's structure and ground state.", "The gap of an oxide of Zn, Cd, In or tetravalent Sn in r²SCAN is often half the real one."], "structure": {"cell": {"a": 3.256, "c": 41.267}, "sites": [["Zn", "3a", 0, 0, 0], ["Zn", "3a", 0, 0, 0.1263], ["Zn", "3a", 0, 0, 0.5225], ["Sc", "3a", 0, 0, 0.2613], ["Ga", "3a", 0, 0, 0.3965], ["O", "3a", 0, 0, 0.0633], ["O", "3a", 0, 0, 0.174], ["O", "3a", 0, 0, 0.3487], ["O", "3a", 0, 0, 0.4445], ["O", "3a", 0, 0, 0.57], ["O", "3a", 0, 0, 0.9527]], "relaxed_in": "r²SCAN", "starting_structure": "a calculated one, made by putting other elements into a structure from the Materials Project or the Crystallography Open Database and relaxing it with the learned potential PET-OMat"}, "values": {"r²SCAN_gap_without_the_coupling_eV": 2.14, "r²SCAN_gap_with_the_coupling_eV": 2.12, "valence_top_at": "zone-boundary point k = (0, 0, 1.5)", "conduction_bottom_at": "Γ", "valence_spin_splitting_meV": 0, "valence_spin_splitting_coefficient_α_eV_Å": "under 0.05", "conduction_spin_splitting_meV": 0, "conduction_spin_splitting_coefficient_α_eV_Å": "under 0.05"}, "ground_state": {"method": "r²SCAN", "program": "dft", "energy_above_hull_meV_per_atom": 24, "magnetic_order": "none"}, "notes_on_the_results": {"notes": ["Without the coupling, neither edge is a threefold level that lies clear of the other bands, so no split-off energy is given.", "Spins at the valence edge: the band's two branches lie within 1 meV of each other. Near the zone-boundary point k = (0, 0, 1.5) they have no splitting that is linear in k, or one with a coefficient under 0.05 eV Å. The fit gives about 0.020, which is too small to be resolved here.", "Spins at the conduction edge: the band's two branches lie within 1 meV of each other. Near Γ they have no splitting that is linear in k, or one with a coefficient under 0.05 eV Å."]}, "run_times": {"this_property": ["r²SCAN+SOC single point with band energies (11 atoms, 100 k-points, with a search for the band edges over many further k-points): 22 s on 16 vCPUs (AMD EPYC)."]}}